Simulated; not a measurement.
{"formula": "PrYbSe3", "space_group": "Cmcm", "property": "Bader charges", "method": {"name": "r²SCAN+rVV10, with Bader's analysis of the density", "program": "our DFT code", "known_error": "In our tests on ten compounds of lanthanides with 4f in the core, our DFT code's charge on the lanthanide was 0.03 to 0.08 e higher than VASP's, and no other element's differed by more."}, "notes": ["A Bader charge is not an oxidation state: in a salt it's usually smaller, and in an alloy it also counts how the atoms share the space.", "Our own script averages the atoms' charges, and gives any maximum of the density on a bond between two like atoms of a non-metal or metalloid to those atoms.", "Electrons between the atoms, as in an electride, count as an atom's unless the density has a maximum there.", "The values leave out spin–orbit coupling.", "The remaining notes are on the crystal's structure and ground state.", "One compound that might be among its lowest competing phases, Pr₄Yb₁₁Se₂₂ (structure by analogy, space group C2/m, with 37 atoms in its primitive cell), went uncalculated, so the energy above the hull may be too low.", "Pr is calculated as trivalent, with its 4f electrons held in the core, so their moment and levels are left out. Its PAW file is pslibrary's, regenerated with an added f projector that was set by agreement with VASP.", "r²SCAN binds trivalent Yb too weakly, by about 0.6 eV for each Yb atom beyond its usual error, and divalent YbCl₂ by 0.4, in our tests against measurement. It also puts Yb's filled 4f levels too high, which narrows the gap of a compound of divalent Yb or closes it.", "The ground state's values with spin–orbit coupling are our DFT code's without it, plus the changes that VASP finds in r²SCAN, since our DFT code can't add it with our PAW files that hold 4f electrons in the core.", "r²SCAN+rVV10 can give a metal moments that are too large, or that the real one lacks, and can choose the wrong order."], "caution": "The crystal's structure or ground state is in some doubt; see the notes after the results.", "structure": {"cell": {"a": 4.052, "b": 13.069, "c": 9.968}, "sites": [["Pr", "4c", 0, 0.2522, 0.25], ["Yb", "4a", 0, 0, 0], ["Se", "4c", 0, 0.9153, 0.25], ["Se", "8f", 0, 0.3553, 0.5643]], "relaxed_in": "r²SCAN+rVV10", "starting_structure": "a measured one from the Crystallography Open Database"}, "values": {"mean_charges_e": {"Pr": 1.88, "Yb": 1.74, "Se": -1.21}, "mean_basin_volumes_Å3": {"Pr": 20.4, "Yb": 15.1, "Se": 32.2}}, "ground_state": {"method": "r²SCAN+rVV10", "program": "our DFT code", "energy_above_hull_meV_per_atom": 31, "magnetic_order_without_the_4f_moments_of_Pr": "antiferromagnetic"}, "notes_on_the_results": {"notes": ["The remaining notes are on the crystal's structure and ground state.", "With an open 4f shell on Yb, the crystal may really have a gap: in our tests r²SCAN left none in NaYbS₂, to which HSE06 gave 2.2 eV.", "Spin–orbit coupling takes the ground state's density of states at the Fermi level from 0.30 to 0.45 per eV per atom."]}, "run_times": {"this_property": ["Our DFT code, r²SCAN+rVV10 single point with Bader charges (20 atoms, 200 k-points, spin-polarised): 4.0 min on 16 vCPUs (AMD EPYC)."]}}